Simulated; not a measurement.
{"material": "amorphous Zr₅₄Y₄₆ oxynitride with 5% N", "family": "amorphous high-κ oxides", "design": {"base": "Zr", "second": "Y", "second_percent": 46, "third": null, "third_percent": 0, "fourth": null, "fourth_percent": 0, "nitrogen": 5}, "nominal_atomic_percent": {"N": 3.17, "O": 60.16, "Y": 16.87, "Zr": 19.8}, "method": "One cell of this glass, which learned potentials quenched from the melt and DFT then relaxed. One cell's values scatter about the glass's. Springs kept the hot anions from pairing. So fast a quench leaves more disorder than a real glass has, and the composition may really crystallise or unmix. VASP then calculated the cells in r²SCAN+rVV10 at one k-point, without spin. A learned potential proposes how the ions follow a strain or a field, and directions in which it slides are pinned. That can leave one cell's modulus a fifth too high. The moduli are Voigt's averages, an upper bound. Neighbours are counted within 1.32 times the cation's usual distance to its three nearest anions, and their means are over the cations. The mean bond length averages each kind of bond's median. The formation energy is from the elements' crystals and molecules, with no correction. The electrons' responses are plain r²SCAN's. The spectrum is of independent electrons on a finer mesh, with the empty bands raised by HSE06's shift. Tauc's line is fitted where α is 30,000 to 200,000 per cm, and no gap is given where it ends well below the cells' lowest transitions. The index is at 633 nm, from ε∞ in a finite field, with that spectrum's dispersion.", "check_against_measurements": {"summary": "Against measurements on dense films and bulk glasses of oxides and oxynitrides, this method's mean error, and its root-mean-square error in a change, were: density 1% low and 5% (45 cases); Young's modulus 18% low and 21% (29 cases); index 1% high and 3% (34 cases); dielectric constant κ 3% low and 37% (76 cases); Tauc gap 13% low and 23% (31 cases, and 1 with no value). Over amorphous materials of all sorts, they were 1% high and 2% for 50 bond lengths, and 1% high and 13% for 53 coordination numbers. No formation energy or thermal conductivity was compared.", "properties": {"density": {"bar": "met", "least_change_taken_as_resolved": "12%"}, "Young's modulus": {"bar": "missed, with an error in a change of 21% (23% among films), against a bar of 11% and 64% for predicting no change", "least_change_taken_as_resolved": "26%"}, "refractive index": {"bar": "missed, with an error in a change of 4.1% among films, against a bar of 3.5% and 19% for predicting no change", "least_change_taken_as_resolved": "7%"}, "dielectric constant κ": {"bar": "missed, with an error in a change of 37% (45% among films), against a bar of 15% and 90% for predicting no change", "least_change_taken_as_resolved": "57%"}, "Tauc gap": {"bar": "missed, with an error in a change of 23%, against a bar of 9% and 39% for predicting no change", "least_change_taken_as_resolved": "26%"}, "mean bond length": {"bar": "missed, with an error in a change of 2.7% among films, against a bar of 2% and 22% for predicting no change", "least_change_taken_as_resolved": "4%"}, "mean coordination number": {"bar": "missed, with an error in a change of 13% (15% among films), against a bar of 10% and 69% for predicting no change", "least_change_taken_as_resolved": "17%"}}}, "known_limit": "In the comparison with measurements, five of nine films with much La or Zr had a calculated κ of 1.6 to 1.8 times the measured one, though two of LaLuO₃ had a third too little. So a rise in κ that comes from adding either may not be real.", "atoms_in_the_cell": {"N": 3, "O": 61, "Y": 17, "Zr": 20}, "density_g_per_cm3": 5.353, "youngs_modulus_gpa": 125.073, "mean_coordination": 6.297, "mean_bond_length_angstrom": 2.209, "formation_energy_ev_per_atom": -3.649, "bulk_modulus_gpa": 123.906, "shear_modulus_gpa": 46.958, "failures": [], "structure_from_the_learned_potential": {"cubic_cell_side_angstrom": 11.063, "positions_angstrom": {"N": [[8.456, 2.197, 6.455], [2.511, 1.126, 5.321], [3.375, 3.934, 7.684]], "O": [[4.559, 10.216, 5.997], [5.509, 6.093, 10.277], [1.369, 4.978, 6.253], [3.898, 10.672, 3.273], [1.792, 9.793, 6.635], [8.464, 8.031, 5.961], [1.838, 9.887, 9.379], [2.774, 8.521, 1.557], [6.215, 8.313, 4.329], [4.881, 2.297, 3.371], [4.863, 6.614, 6.543], [7.601, 6.993, 1.625], [3.683, 4.512, 5.05], [7.093, 5.326, 7.849], [11.042, 2.42, 10.86], [8.397, 3.078, 8.985], [5.798, 3.295, 8.44], [0.366, 2.533, 6.196], [10.358, 10.852, 10.53], [10.193, 7.882, 9.066], [10.795, 8.101, 1.121], [1.57, 5.987, 1.155], [6.232, 4.749, 5.024], [1.686, 7.032, 9.695], [10.492, 9.882, 7.342], [5.571, 2.194, 6.19], [5.342, 8.63, 0.498], [11.029, 7.391, 6.413], [4.995, 0.972, 8.907], [5.041, 3.608, 10.804], [10.2, 4.838, 1.058], [7.82, 3.31, 0.372], [2.382, 7.094, 7.404], [8.255, 5.874, 10.451], [1.677, 6.299, 3.988], [7.937, 9.331, 10.92], [4.67, 9.296, 9.06], [6.839, 3.981, 2.66], [3.302, 3.758, 1.97], [9.54, 4.825, 6.164], [8.957, 5.334, 3.549], [10.436, 7.327, 3.838], [6.611, 0.355, 3.876], [10.577, 1.399, 8.458], [4.68, 6.132, 2.424], [1.266, 1.584, 2.15], [10.865, 4.992, 8.662], [9.048, 9.546, 3.623], [0.978, 9.338, 3.787], [8.916, 1.986, 3.645], [7.271, 10.705, 6.96], [2.801, 1.435, 10.769], [3.402, 8.162, 4.529], [8.563, 0.795, 1.131], [2.101, 1.349, 8.219], [2.383, 4.23, 10.128], [7.741, 0.609, 9.455], [5.421, 0.778, 0.982], [10.616, 0.054, 5.159], [0.366, 3.92, 3.609], [7.399, 8.086, 8.62]], "Y": [[3.752, 5.318, 0.52], [3.584, 10.7, 7.899], [3.235, 8.503, 10.476], [8.365, 0.272, 5.046], [1.035, 3.737, 1.388], [4.784, 8.43, 2.698], [3.466, 1.413, 1.855], [0.093, 1.797, 3.877], [8.082, 7.484, 3.773], [6.946, 1.797, 2.153], [6.166, 8.583, 6.518], [5.973, 10.636, 10.454], [10.793, 6.444, 10.732], [8.951, 6.603, 7.628], [9.455, 9.857, 1.306], [8.848, 9.819, 8.82], [8.094, 3.717, 4.746]], "Zr": [[4.91, 4.383, 3.362], [4.969, 0.869, 4.837], [1.009, 0.864, 10.013], [3.893, 2.72, 9.406], [1.218, 7.591, 2.422], [2.439, 3.155, 6.041], [8.33, 5.043, 1.569], [1.804, 5.276, 8.414], [2.992, 6.501, 5.576], [10.953, 5.528, 4.712], [5.414, 4.685, 6.837], [0.865, 8.391, 8.066], [0.617, 0.547, 6.862], [9.127, 1.794, 10.568], [6.809, 4.389, 9.831], [10.472, 8.934, 5.144], [2.621, 10.055, 4.7], [6.968, 1.623, 7.758], [6.929, 7.531, 10.657], [9.861, 3.221, 7.509]]}}, "structure_relaxed_by_dft": {"cubic_cell_side_angstrom": 11.054, "positions_angstrom": {"N": [[8.446, 2.19, 6.445], [2.528, 1.142, 5.288], [3.377, 3.933, 7.692]], "O": [[4.549, 10.211, 5.995], [5.501, 6.099, 10.27], [1.376, 4.982, 6.251], [3.907, 10.666, 3.266], [1.79, 9.802, 6.626], [8.464, 8.028, 5.96], [1.836, 9.866, 9.364], [2.781, 8.516, 1.541], [6.206, 8.311, 4.34], [4.89, 2.305, 3.368], [4.855, 6.601, 6.546], [7.599, 6.997, 1.63], [3.69, 4.505, 5.055], [7.096, 5.307, 7.842], [11.031, 2.426, 10.848], [8.381, 3.07, 8.976], [5.787, 3.288, 8.446], [0.356, 2.522, 6.198], [10.355, 10.848, 10.53], [10.186, 7.872, 9.049], [10.787, 8.093, 1.116], [1.574, 5.985, 1.156], [6.244, 4.779, 5.014], [1.682, 7.017, 9.685], [10.476, 9.869, 7.328], [5.549, 2.229, 6.181], [5.348, 8.641, 0.496], [11.025, 7.373, 6.39], [4.996, 0.968, 8.892], [5.048, 3.614, 10.811], [10.2, 4.832, 1.07], [7.833, 3.304, 0.375], [2.38, 7.102, 7.392], [8.255, 5.868, 10.45], [1.673, 6.298, 3.985], [7.939, 9.321, 10.908], [4.678, 9.283, 9.036], [6.837, 3.989, 2.652], [3.296, 3.752, 1.974], [9.528, 4.817, 6.162], [8.965, 5.325, 3.549], [10.424, 7.322, 3.816], [6.596, 0.369, 3.88], [10.551, 1.389, 8.465], [4.669, 6.141, 2.431], [1.252, 1.56, 2.125], [10.854, 4.975, 8.648], [9.03, 9.538, 3.622], [0.976, 9.336, 3.771], [8.903, 1.974, 3.63], [7.255, 10.697, 6.958], [2.809, 1.425, 10.764], [3.398, 8.161, 4.521], [8.528, 0.771, 1.119], [2.095, 1.353, 8.213], [2.381, 4.226, 10.136], [7.738, 0.602, 9.444], [5.405, 0.777, 0.979], [10.604, 0.059, 5.154], [0.394, 3.905, 3.626], [7.392, 8.075, 8.614]], "Y": [[3.754, 5.317, 0.532], [3.579, 10.693, 7.894], [3.239, 8.483, 10.457], [8.346, 0.256, 5.043], [1.047, 3.733, 1.377], [4.788, 8.44, 2.696], [3.462, 1.417, 1.862], [0.084, 1.788, 3.858], [8.062, 7.464, 3.783], [6.932, 1.796, 2.149], [6.154, 8.579, 6.538], [5.975, 10.624, 10.447], [10.782, 6.438, 10.726], [8.943, 6.592, 7.615], [9.451, 9.848, 1.311], [8.843, 9.798, 8.814], [8.087, 3.71, 4.738]], "Zr": [[4.918, 4.382, 3.369], [4.95, 0.877, 4.843], [1.009, 0.871, 10.014], [3.893, 2.72, 9.406], [1.22, 7.589, 2.418], [2.426, 3.146, 6.038], [8.329, 5.039, 1.562], [1.799, 5.272, 8.411], [2.996, 6.495, 5.566], [10.941, 5.528, 4.71], [5.401, 4.664, 6.831], [0.867, 8.385, 8.053], [0.589, 0.542, 6.869], [9.12, 1.782, 10.555], [6.802, 4.389, 9.827], [10.459, 8.922, 5.128], [2.621, 10.053, 4.689], [6.958, 1.626, 7.758], [6.929, 7.524, 10.658], [9.848, 3.221, 7.513]]}}, "run_times": ["melt and quench on the learned potential PET-MAD-S 1.6 (with VASP's single points, to correct its pressure), 6 runs (101 to 103 atoms): 5,055 to 13,299 s each on 4 vCPUs (AMD EPYC).", "r²SCAN+rVV10 relaxation in VASP, 6 runs (101 to 103 atoms): 377 to 1,090 s each on 16 vCPUs (AMD EPYC).", "r²SCAN response to a field in VASP, 4 runs (101 atoms): 1,701 to 2,495 s each on 16 vCPUs (AMD EPYC).", "r²SCAN+rVV10 force constants in VASP, 4 runs (101 atoms): 560 to 722 s each on 16 vCPUs (AMD EPYC, Intel Xeon).", "r²SCAN+rVV10 elastic constants in VASP, 6 runs (101 to 103 atoms): 808 to 1,719 s each on 16 vCPUs (AMD EPYC).", "HSE06 levels in VASP, 4 runs (101 atoms): 304 to 435 s each on 16 vCPUs (AMD EPYC).", "r²SCAN optical spectrum in VASP, 4 runs (101 atoms): 590 to 1,301 s each on 16 vCPUs (AMD EPYC, Intel Xeon)."]}